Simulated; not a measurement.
{"formula": "Rb2LiAgF6", "space_group": "Fm-3m", "property": "orbital make-up of the electronic states", "method": {"name": "r²SCAN, with Löwdin's projections of the states", "program": "our DFT code", "known_error": "In our tests on 61 crystals, our DFT code and VASP agreed within 0.05 eV on a centre and 1 point on a share nine times in ten, but another choice of orbitals often changes a share by 10 to 60% of itself, and typically moves a centre by 0.1 eV, or by 0.3 for an early metal's d and 0.7 for a metal's p."}, "notes": ["Our DFT code projects the states on free atoms' orbitals, made orthogonal by Löwdin's method, and our own script averages over energy, so counts and shares are approximate.", "A shell's centre is the mean energy of the middle 80% of its filled states, over all its element's atoms, and its marks are the means around their 10% and 90% points. Its count includes its share of the bonds, so a formally empty shell has one too.", "What a shell has below the lowest energy that is counted, as in the 2s bands of N, O and F, is left out, so its count can be short.", "Energies are from the valence-band top, and states are counted down to −12 eV, or −17 for Rb 4p. A shell may have gaps between its marks, so its centre is a mean and needn't be a level. Weight in a distant band can pull a mark far out, and the centre too.", "The shares of the highest filled and the lowest empty state are means over any states that are degenerate with them. Those within 0.3 eV can differ, since a flatter band nearby can outweigh that state.", "The rest of the states lies in shells that aren't named, such as most elements' outer s, or in no orbital, as between the atoms. Most metals' empty p shells aren't projected on, so their neighbours' counts and shares take in part of that weight.", "These states are calculated without spin–orbit coupling, which would split Rb 4p.", "The remaining notes are on the crystal's structure and ground state.", "r²SCAN can choose the wrong magnetic order, or give one to a crystal that really has none."], "caution": "The crystal's structure or ground state is in some doubt; see the notes after the results.", "structure": {"cell": {"a": 8.337}, "sites": [["Rb", "8c", 0.25, 0.25, 0.25], ["Li", "4a", 0, 0, 0], ["Ag", "4b", 0.5, 0.5, 0.5], ["F", "24e", 0.2499, 0, 0]], "relaxed_in": "r²SCAN", "starting_structure": "a calculated one from the Alexandria database"}, "values": {"filled_shells": {"Rb 4p": {"electrons_per_atom": 6.0, "centre_eV": -7.45, "lower_mark_eV": -7.6, "upper_mark_eV": -6.9}, "Ag 4d": {"electrons_per_atom": 8.9, "centre_eV": -3.66, "lower_mark_eV": -5.5, "upper_mark_eV": -0.8}, "F 2p": {"electrons_per_atom": 5.7, "centre_eV": -2.14, "lower_mark_eV": -4.2, "upper_mark_eV": -1.1}}, "shares_within_0.3_eV_of_the_valence_band_top_percent": {"F 2p": 62, "Ag 4d": 36, "the rest": 2}, "shares_within_0.3_eV_of_the_conduction_band_bottom_percent": {"F 2p": 50, "Ag 4d": 47, "the rest": 3}, "shares_of_the_highest_filled_state_percent": {"F 2p": 64, "Ag 4d": 34, "the rest": 1}, "shares_of_the_lowest_empty_state_percent": {"Ag 4d": 49, "F 2p": 46, "the rest": 5}}, "ground_state": {"method": "r²SCAN", "program": "our DFT code", "energy_above_hull_meV_per_atom": 0, "magnetic_order": "antiferromagnetic"}, "notes_on_the_results": {"notes": ["The highest energy at which Rb 4p holds most of the states is −7.19 eV, and the next band begins 1.30 eV above that.", "The remaining notes are on the crystal's structure and ground state.", "Without a U, the gap in r²SCAN of a compound with moments on an open d shell can be several times too narrow."]}, "run_times": {"this_property": ["Our DFT code, r²SCAN single point with density of states (20 atoms, 75 k-points, 700-point k-mesh for the density of states, spin-polarised): 37 s on 16 vCPUs (Intel Xeon)."]}}